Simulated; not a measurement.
{"material": "amorphous As₂₃Si₁₆Sb₁₂Te₄₄.₁Se₄.₉", "family": "chalcogenide glasses", "design": {"Ge": 0, "As": 23, "Sb": 12, "Si": 16, "Ga": 0, "chalcogens": {"Te": 90, "Se": 10}}, "nominal_atomic_percent": {"As": 23, "Si": 16, "Sb": 12, "Te": 44.1, "Se": 4.9}, "method": "One small cell of this glass, which a learned potential quenched from the melt. r²SCAN-D3 in the DFT code relaxed the atoms without spin, in a cell whose volume the potential had set, and HSE06 was run on the result. A gap lies between a cell's highest filled and lowest empty levels at Γ. The gap without tail states leaves about four orbitals per hundred atoms out of each band. The formation energy is from the elements' crystals, with no correction. The quench is many orders of magnitude faster than any real melt's, and the glass has no hydrogen or pores, so a deposited film may be denser or lighter. This composition may crystallise or unmix when it is really melted. In tests r²SCAN-D3 lowered the potential's resting cells by 20 to 75 meV/atom, so the potential's structures are approximate. No glass with Sb and without Ge was compared with measurements. In such selenides this potential has given Sb four Se at 2.72 Å, where measured Ge–Ga–Sb–Se glasses have three at 2.58 Å, so this network may be its artefact.", "check_against_measurements": "None of these values has been checked against measurements.", "atoms_in_the_cell": {"As": 18, "Sb": 10, "Se": 4, "Si": 13, "Te": 35}, "shows_crystalline_order": false, "formation_energy_ev_per_atom": 0.021, "r2scan_gap_ev": 0.414, "r2scan_gap_without_tail_states_ev": 1.286, "hse06_gap_ev": 0.616, "hse06_gap_without_tail_states_ev": 1.629, "relaxation": {"converged": true, "steps": 16, "energy_change_ev": -2.454, "largest_force_left_ev_per_angstrom": 0.047}, "structure_from_the_learned_potential": {"cubic_cell_side_angstrom": 13.809, "positions_angstrom": {"As": [[7.858, 5.832, 2.554], [1.875, 9.541, 0.128], [10.93, 10.858, 9.006], [1.594, 7.209, 0.807], [9.206, 4.213, 7.084], [4.335, 10.901, 11.828], [7.968, 10.155, 4.228], [3.484, 10.479, 1.799], [13.67, 10.197, 1.417], [11.522, 2.198, 1.976], [3.691, 6.821, 2.026], [13.797, 8.024, 2.589], [9.019, 3.853, 12.868], [6.968, 4.188, 4.219], [2.782, 4.375, 12.909], [8.881, 2.737, 4.97], [3.443, 4.268, 7.579], [12.626, 10.008, 7.392]], "Sb": [[6.48, 7.944, 3.689], [0.056, 1.227, 4.554], [13.01, 6.102, 11.552], [10.384, 3.727, 10.507], [10.642, 12.106, 12.839], [4.415, 2.154, 12.86], [4.737, 6.457, 8.615], [10.828, 8.281, 6.36], [1.225, 3.545, 1.214], [12.141, 11.822, 5.481]], "Se": [[6.159, 1.539, 7.091], [6.65, 13.055, 10.155], [10.652, 12.359, 1.744], [3.976, 7.923, 6.549]], "Si": [[8.753, 9.893, 6.463], [4.742, 2.537, 8.628], [9.759, 0.632, 1.606], [3.779, 12.07, 0.04], [4.561, 5.586, 0.166], [7.825, 2.646, 8.249], [6.5, 11.887, 12.144], [11.171, 3.604, 0.086], [10.762, 3.589, 3.783], [5.08, 9.879, 6.996], [1.71, 5.479, 11.07], [4.404, 12.537, 10.042], [2.802, 1.468, 1.026]], "Te": [[7.881, 0.709, 3.228], [2.725, 4.711, 3.283], [1.37, 3.824, 9.151], [9.668, 1.276, 9.29], [8.596, 6.581, 12.891], [13.227, 0.172, 7.064], [13.492, 8.909, 11.363], [1.591, 13.37, 13.744], [10.116, 7.283, 9.045], [5.737, 9.262, 1.216], [10.896, 9.542, 3.626], [2.731, 7.621, 10.317], [11.77, 9.297, 13.515], [9.457, 12.227, 7.2], [12.807, 3.773, 5.248], [6.013, 13.25, 0.482], [0.953, 11.609, 4.1], [1.444, 8.935, 4.584], [4.033, 0.628, 3.071], [6.474, 3.634, 10.155], [7.228, 5.736, 6.324], [12.622, 2.765, 11.971], [12.225, 12.712, 10.244], [3.335, 11.383, 8.059], [2.741, 1.584, 5.35], [12.069, 5.859, 0.684], [9.012, 0.833, 12.993], [10.325, 6.098, 3.449], [7.133, 9.253, 8.329], [12.519, 5.91, 8.687], [3.117, 0.95, 9.921], [5.602, 11.293, 4.969], [8.45, 10.331, 12.36], [5.9, 6.87, 12.207], [5.949, 3.628, 0.919]]}}, "structure_relaxed_by_dft": {"cubic_cell_side_angstrom": 13.809, "positions_angstrom": {"As": [[7.643, 5.987, 2.443], [1.937, 9.608, 13.806], [10.86, 10.894, 8.865], [1.71, 7.23, 0.528], [8.914, 4.436, 7.176], [4.609, 10.929, 11.647], [7.952, 10.185, 4.245], [3.609, 10.461, 1.678], [0.176, 10.211, 1.667], [11.318, 2.289, 2.053], [3.803, 6.766, 1.689], [0.141, 7.844, 2.435], [9.111, 3.764, 12.636], [6.586, 4.447, 4.137], [2.969, 4.174, 12.627], [8.388, 2.892, 4.776], [3.464, 4.343, 7.666], [12.721, 9.958, 7.52]], "Sb": [[6.333, 8.135, 3.613], [13.499, 1.273, 4.767], [12.83, 6.075, 11.532], [10.882, 3.514, 10.539], [10.91, 12.423, 13.005], [4.747, 1.753, 12.945], [4.799, 6.46, 8.787], [10.94, 8.44, 6.308], [1.374, 3.531, 0.88], [12.708, 11.704, 5.511]], "Se": [[6.093, 1.609, 7.24], [6.767, 13.303, 10.157], [10.374, 12.398, 1.953], [3.976, 8.0, 6.805]], "Si": [[8.753, 9.982, 6.484], [4.672, 2.585, 8.786], [9.606, 0.672, 1.679], [3.846, 11.946, 13.675], [4.712, 5.476, 13.706], [7.794, 2.7, 8.388], [6.715, 12.009, 12.04], [11.175, 3.514, 0.034], [10.439, 3.648, 3.763], [5.115, 9.958, 7.173], [1.618, 5.485, 11.108], [4.545, 12.719, 10.034], [2.805, 1.311, 0.871]], "Te": [[7.745, 0.81, 3.382], [2.848, 4.767, 3.036], [1.212, 4.203, 8.958], [9.754, 1.282, 9.046], [8.861, 6.543, 12.916], [13.548, 0.077, 7.275], [12.836, 8.957, 11.378], [1.658, 13.22, 13.394], [9.238, 5.96, 9.363], [6.003, 9.528, 1.162], [11.356, 9.489, 3.76], [2.846, 7.589, 10.634], [11.915, 9.567, 0.075], [9.683, 12.299, 6.865], [12.247, 3.691, 5.534], [6.029, 13.266, 0.415], [1.599, 10.848, 4.768], [1.597, 8.102, 4.573], [3.325, 0.307, 3.15], [6.43, 3.565, 10.337], [6.914, 5.893, 6.341], [12.756, 2.149, 12.407], [12.268, 12.516, 10.254], [3.504, 11.765, 7.972], [2.373, 2.119, 4.973], [11.995, 5.895, 0.46], [8.938, 0.824, 13.012], [10.081, 6.134, 3.383], [7.232, 9.446, 8.459], [11.793, 6.543, 8.547], [3.029, 1.014, 9.979], [5.671, 11.233, 5.061], [8.775, 10.6, 12.321], [6.145, 6.908, 12.134], [6.111, 3.571, 0.835]]}}, "run_times": ["a learned potential's quench at 0.5 K/ps in LAMMPS, 4 melts to a run, 4 runs (399 to 401 atoms): 4,347 to 6,270 s each on 4 vCPUs (AMD EPYC, Intel Xeon).", "a learned potential's quench of 6 small cells in LAMMPS (80 atoms): 188 s on 4 vCPUs (AMD EPYC).", "r²SCAN-D3 relaxation, 6 runs (79 to 81 atoms): 113 to 401 s each on 16 vCPUs (AMD EPYC, Intel Xeon).", "r²SCAN-D3 single point, 6 runs (79 to 81 atoms): 9 to 27 s each on 16 vCPUs (AMD EPYC, Intel Xeon).", "HSE06 single point, 6 runs (79 to 81 atoms): 27 to 50 s each on 16 vCPUs (AMD EPYC, Intel Xeon)."]}